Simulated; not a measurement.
{"formula": "CaLaMg2Co", "space_group": "P4/mmm", "property": "magnetic ground state among collinear orders", "method": {"name": "r²SCAN", "program": "dft", "known_error": "On metals of V to Ni other than oxides and halides in our tests, it told rightly whether a magnet has a net moment or is an antiferromagnet in 82 of 96, made strong magnets' net moments 14% too large on average, and gave moments to 13 of 22 that have no magnetic order. Its competing phases and elements may have used any of our builds. Put on one zero, their energies agreed within 0.13 meV per atom in nine of ten, but about one magnetic run in fifty ended in another state."}, "notes": ["The moments are spins alone, and a site's is that within a sphere whose radius is about 0.4 of its atom's shortest bond.", "r²SCAN puts the magnetic metals Cr, Fe and Co too low in energy beside many of their compounds, so one that has been made can seem unstable, most of all where that element is among its competing phases.", "Plain r²SCAN's moments in the antiferromagnetic metals that we tested were about right where the measured ones are large, but 1 to 2 μB too high where those are about 2 μB or less. Plain r²SCAN also gives moments, small or large, to many metals that have no magnetic order."], "caution": "Some of these results are doubtful; see the notes after them.", "values": {"magnetic_order": "antiferromagnetic", "kind_of_order_is_decided_in_this_method": true, "net_moment_μB_per_formula_unit": 0.0, "site_moments_μB": {"Co": [0.81, -0.81]}, "list_of_orders": [{"order": "spins opposed in none of the Co–Co pairs at 4.92 Å and all at 5.24 Å", "energy_meV_per_magnetic_atom": -15.3}, {"order": "the ground state's order (spins opposed in all of the Co–Co pairs at 4.92 Å and all at 5.24 Å)", "energy_meV_per_magnetic_atom": -14.8}, {"order": "spins opposed in half of the Co–Co pairs at 4.92 Å and all at 5.24 Å", "energy_meV_per_magnetic_atom": -1.9}, {"order": "parallel spins (0.6 μB on Co)", "energy_meV_per_magnetic_atom": 0}]}, "structure": {"cell": {"a": 5.244, "c": 4.963}, "sites": [["Ca", "1a", 0, 0, 0], ["La", "1c", 0.5, 0.5, 0], ["Mg", "2e", 0, 0.5, 0.5], ["Co", "1d", 0.5, 0.5, 0.5]], "relaxed_in": "r²SCAN", "starting_structure": "a calculated one from the Alexandria database"}, "ground_state": {"method": "r²SCAN", "program": "dft", "energy_above_hull_meV_per_atom": 122}, "notes_on_the_results": {"notes": ["By their coarse meshes of k-points, the list's energies can be several meV off.", "Spins are opposed in all of the Co–Co pairs at 4.96 Å and in all at 5.24 Å. The spins form alternating (111) layers, 3.0 Å apart.", "This is the lowest state found from eight collinear starts. The list's distances and energies, per Co, are from rougher runs with fewer k-points, on the structure relaxed from parallel spins. With the two compared states relaxed and with the full k-points, this state lies 17.9 meV per Co below parallel spins. The order that is lowest in the list has no final run to set against this one, so the pattern of the opposed spins is in doubt. The list leaves out further states, from +1.8 up."]}}